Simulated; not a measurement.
{"formula": "FrY5S8", "space_group": "C2/m", "property": "refractive index and optical absorption", "method": {"name": "r²SCAN+rVV10 by independent particles, moved to HSE06's gap, without excitons, local fields, phonons or spin–orbit coupling", "program": "dft", "known_error": "In our tests on 54 crystals with direct gaps over 1.2 eV, it missed the refractive index measured below the gap by 3% on average, while Abbe numbers were about a quarter too high, and absorption near the edge was often only half the measured."}, "notes": ["The onsets share the error of HSE06's gap. In our tests on 150 semiconductors to which it gave 1 to 4 eV, HSE06 missed the measured gap by 0.3 eV on average, and was up to about 1 eV too narrow in ionic ones.", "Coordinates of k are in the reciprocal axes of the conventional cell.", "The remaining notes are on the crystal's structure and ground state.", "Nearly all the compounds of Fr from which the hull is built are copies of like elements' compounds, so a missing competing phase is likelier than usual.", "The gap in r²SCAN+rVV10 is typically 20 to 30% too narrow, by our tests."], "structure": {"cell": {"a": 20.298, "b": 3.988, "c": 9.646, "beta": 103.56}, "sites": [["Fr", "2a", 0, 0, 0], ["Y", "2d", 0, 0.5, 0.5], ["Y", "4i", 0.1568, 0, 0.4491], ["Y", "4i", 0.2015, 0, 0.8408], ["S", "4i", 0.078, 0, 0.6459], ["S", "4i", 0.2725, 0, 0.3546], ["S", "4i", 0.3293, 0, 0.0032], ["S", "4i", 0.4169, 0, 0.6866]], "relaxed_in": "r²SCAN+rVV10", "starting_structure": "a guess, made by putting other elements into another crystal's structure, with its cell estimated from like compounds, by learned potentials and a fit to DFT's volumes"}, "values": {"refractive_index_at_long_wavelengths": 2.27, "electronic_permittivity": 5.13, "refractive_index_at_589_nm": 2.38, "refractive_index_at_589_nm_by_polarisation": {"at 20° from c": 2.33, "at 33° from a": 2.39, "along b": 2.43}, "birefringence_at_long_wavelengths": 0.086, "birefringence_at_589_nm": 0.106, "abbe_number": 14, "onset_of_direct_absorption_at_1_per_μm_eV": 3.37, "onset_above_band_gap_eV": 0.28, "onset_of_direct_absorption_at_10_per_μm_eV": 3.86, "direct_absorption_at_589_nm_per_μm": 0, "efficiency_of_an_ideal_solar_cell_0.5_μm_thick_by_direct_absorption_percent": 1.6}, "ground_state": {"method": "r²SCAN+rVV10", "program": "dft", "energy_above_hull_meV_per_atom": 4, "magnetic_order": "none"}, "notes_on_the_results": {"notes": ["Every transition is moved up by 0.55 eV, which makes the least direct gap 3.21 eV, as in HSE06. The band gap in HSE06 is 3.09 eV, and without phonons nothing is absorbed between the two.", "The transition across r²SCAN+rVV10's least direct gap, at a point near k = (0.73, 0, 0.1), is weak: its Kane energy 2|p|²/m is 0.02 eV, as a mean over polarisations. The first transition at that point whose mean Kane energy is 1 eV or more lies 0.70 eV higher.", "Some polarisation reaches 1 per μm at 3.32 eV, and at 3.61 eV all of them do, a spread of 0.30 eV. The first polarisation lies along b and the last at 10° from a, 90° apart. In between, the strongest absorption falls back to 1.1 per μm, at 3.43 eV.", "Up to 10 eV, the mean ε₂, smoothed by 0.1 eV, has peaks of 6.3 at 4.6 eV and 7.2 at 7.2 eV.", "Sunlight (AM1.5G) offers 1.4 mA/cm² above the band gap of 3.09 eV, of which a film 500 nm thick on a mirror, with no reflection at its front, absorbs 0.6 by direct transitions. With only the radiative loss of a perfect absorber with that gap, a film's efficiency would be 1.6%."]}, "run_times": {"this_property": ["HSE06 single point with band energies (14 atoms, 36 k-points, bands at 5 k-points): 37 s on 32 vCPUs (Intel Xeon).", "r²SCAN+rVV10 single point with independent-particle optics, 2 runs (14 atoms, 60 k-points): 60 s (1 k-point for the optics, 55 empty bands) and 16 min (94 empty bands, k·p interpolation between the k-points) on 4 vCPUs (Intel Xeon).", "Together these used 86 vCPU-minutes."]}}